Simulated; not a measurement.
{"material": "amorphous SiO₂/largely crystalline HfO₂ with an oxide layer of 75% Ag and 25% Sr", "family": "dipole layers between amorphous silica and largely crystalline hafnia", "design": {"dopant": "Ag", "codopant": "Sr", "share": 25}, "added_cations_1e14_per_cm2": {"Ag": 5.44, "Sr": 1.81}, "method": "Learned potentials made this structure. NEP89 quenched the two films, and PET-MAD relaxed them, and then, with every mass set to 25 u, melted the middle of the stack at 5000 K, held it at 3200 K for 4.5 ps, cooled it to 1400 K in 9 ps and then to 100 K, and relaxed it. r²SCAN at 500 eV (PAW, Γ point, dipole correction) then relaxed it for up to 12 steps, towards 0.12 eV/Å. Atoms tagged 0 stayed where the potentials put them, and those tagged 2 moved as one body. The undoped stacks' and crystalline oxides' values were calculated beforehand in the DFT code, with the same PAW files. A threshold shift is the vacuum step of a blank, which is the same stack with a layer of HfO₂, less this stack's.", "check_against_measurements": "This method missed its check: for six elements, differences between mean shifts were 0.32 V off, where 0.25 was allowed and predicting no change gives 0.44. That supports a large change's direction, and not its size. The other quantities are unchecked. No measured shift was compared for Ag. Measured with Sr alone, in other stacks: the most negative of five caps of unknown dose (Kirsch et al., Applied Physics Letters, 2008), whose shifts were 0.25 to 0.6 V in size (Sivasubramani et al., VLSI Symposium 2007).", "limits": "There is no silicon channel, gate metal or fixed charge, and the layer was put at the interface by hand. The potentials have no explicit long-range electrostatics. PET-MAD's energies favour large dipoles more than r²SCAN's do, so it probably exaggerates differences between layers. The slab's free faces can set its gap. The melt's height is fixed by an assumed volume for each oxide, which the added thickness mostly repeats.", "note": "This is one small glass. Its step scatters from glass to glass by 0.6 to 1.2 V, depending on the layer, so only the mean of many is a prediction. A state's shares are as the DFT code divides it among the atoms, and another division would give other shares.", "zero_of_the_shifts": "The blank only adds HfO₂ to HfO₂, which should shift nothing, yet its vacuum step lies 0.26 ± 0.05 V from that of the stack with no layer, for an unknown cause. So the zero of these shifts is unsure by about that much, and those from the blank were mostly more negative than the measured ones.", "threshold_shift_of_all_cells_V": {"mean": -1.051, "standard_error": 0.075, "cells": 123, "mean_from_the_stack_with_no_layer": -0.787}, "left_out_of_the_mean_because": "the gap was under 0.2 eV", "r2SCAN": {"vacuum_step_hafnia_less_silica_eV": -1.373, "slab_gap_eV": 0.016, "highest_filled_state_shares": {"O": 0.48, "Si": 0.01, "Hf": 0.02, "Ag": 0.49, "Sr": 0.0}, "lowest_empty_state_shares": {"O": 0.39, "Si": 0.01, "Hf": 0.01, "Ag": 0.58, "Sr": 0.01}, "threshold_shift_V": -0.485, "largest_force_left_eV_per_angstrom": 0.314, "dopants": {"Ag": {"effective_coordination_number": 2.71, "oxygen_bond_angstrom": 2.302, "share_of_its_oxygens_on_Si": 0.59, "share_of_its_oxygens_on_Hf": 0.71}, "Sr": {"effective_coordination_number": 5.94, "oxygen_bond_angstrom": 2.537, "share_of_its_oxygens_on_Si": 0.46, "share_of_its_oxygens_on_Hf": 0.69}}, "Si_O_Si_bridges": 43, "oxygens_on_one_Si": 11, "O_O_bonds": 0}, "structure_from_the_learned_potentials": {"cell_angstrom": [10.5, 10.5, 29.0], "elements": "O O Si O Si O O O O O Si Si O O O O O O O Si O O Si O O O O O Si O O O O Si O Si O Si O O Si O O O Si O O O Si O Si Si Si Si Si O O O O O O O O O Si Si Si Si O Si O Si Hf O O O Hf Hf O O O O O O Hf Hf O O O O O O O O O O O O O O O Hf Hf O O Hf Hf O O Hf Hf O O O Hf O O Hf Hf Hf O Hf O O O O O Hf O O Hf Hf O Hf O O O O Hf Hf O O Hf Hf Ag Ag Ag Sr Ag Sr O O Ag O O O Ag", "tags": "0001001101111000001110110011010100000101011001001011111111001111100000001122122121212221211112212222221121111222212211221121211222112111121211121111111111111", "positions_angstrom": [[3.497, 2.172, 6.477], [4.709, 10.22, 8.804], [0.591, 2.062, 8.839], [7.428, 2.567, 9.453], [2.102, 1.363, 6.487], [1.678, 7.81, 5.379], [0.941, 2.029, 10.415], [3.082, 3.335, 11.201], [9.574, 1.588, 8.495], [8.68, 0.763, 10.815], [6.072, 3.394, 9.361], [7.302, 7.735, 15.06], [5.582, 3.82, 10.804], [1.025, 2.388, 5.822], [9.637, 4.157, 6.57], [4.038, 8.484, 6.031], [7.383, 0.137, 8.446], [5.687, 0.768, 6.637], [4.526, 8.599, 10.792], [4.252, 4.444, 11.495], [0.107, 5.847, 10.294], [10.448, 8.305, 9.112], [4.405, 10.236, 10.395], [5.531, 0.517, 11.245], [1.365, 6.654, 7.76], [8.922, 6.267, 8.191], [8.417, 7.148, 10.76], [2.296, 7.782, 10.039], [2.509, 8.99, 6.137], [9.589, 0.033, 13.294], [2.26, 10.498, 5.612], [3.045, 0.544, 10.728], [4.19, 7.248, 8.408], [8.236, 1.189, 9.314], [9.948, 6.637, 5.844], [6.011, 10.142, 7.778], [7.526, 5.428, 6.15], [3.843, 7.336, 9.981], [5.747, 3.474, 6.552], [7.237, 7.14, 13.453], [4.978, 2.168, 7.092], [5.844, 7.956, 15.719], [9.022, 5.22, 17.824], [4.911, 2.234, 8.735], [9.001, 5.64, 6.699], [9.662, 7.934, 13.066], [5.216, 6.1, 6.512], [1.629, 1.094, 8.036], [8.133, 6.635, 17.722], [0.963, 3.523, 8.199], [8.25, 7.758, 12.246], [9.618, 6.853, 9.587], [5.538, 0.645, 12.891], [2.287, 1.894, 11.337], [9.68, 9.136, 14.205], [4.041, 5.936, 10.734], [4.572, 4.862, 12.969], [1.956, 1.604, 12.886], [6.573, 4.87, 8.605], [2.074, 9.091, 7.69], [5.07, 9.759, 13.522], [7.648, 9.24, 12.015], [9.567, 7.626, 18.03], [8.093, 6.722, 16.036], [8.307, 0.188, 12.266], [6.244, 4.941, 6.998], [4.938, 7.596, 7.04], [1.471, 7.997, 8.685], [6.199, 8.6, 7.312], [1.042, 6.544, 6.161], [1.518, 5.007, 5.877], [0.704, 3.779, 6.597], [2.911, 9.148, 19.472], [4.699, 1.869, 13.519], [6.359, 6.561, 21.806], [9.859, 4.038, 21.616], [6.295, 9.304, 19.382], [8.109, 5.445, 22.098], [8.104, 9.324, 23.551], [4.307, 1.706, 16.218], [6.359, 4.036, 21.614], [8.122, 5.464, 20.097], [2.858, 6.56, 21.807], [6.137, 0.18, 17.94], [4.608, 5.446, 22.098], [1.107, 0.198, 22.083], [8.112, 6.886, 23.618], [10.365, 2.613, 18.296], [9.858, 1.317, 21.798], [7.256, 7.865, 18.477], [1.088, 10.484, 19.944], [5.1, 3.028, 18.848], [7.919, 3.01, 19.318], [4.606, 9.325, 23.555], [4.608, 6.885, 23.621], [4.613, 5.288, 20.056], [6.356, 9.289, 21.602], [4.606, 4.072, 23.567], [9.858, 6.563, 21.796], [4.606, 1.63, 23.612], [9.859, 9.292, 21.6], [6.359, 8.035, 23.188], [4.417, 1.321, 18.167], [4.555, 0.027, 19.987], [2.858, 9.286, 21.601], [9.657, 4.16, 19.385], [9.944, 9.165, 19.39], [1.11, 4.934, 19.888], [4.533, 5.759, 15.473], [1.107, 5.446, 22.096], [9.859, 8.033, 23.183], [1.109, 4.072, 23.568], [1.108, 1.629, 23.614], [10.118, 10.299, 17.792], [2.858, 8.035, 23.188], [2.857, 1.312, 21.796], [3.292, 5.286, 17.71], [2.892, 1.904, 14.675], [9.858, 2.779, 23.196], [6.358, 2.778, 23.194], [0.346, 8.968, 15.256], [2.484, 5.627, 15.363], [8.107, 4.071, 23.57], [8.203, 9.096, 14.95], [2.856, 4.036, 21.612], [2.294, 6.569, 13.708], [2.847, 7.57, 16.507], [4.606, 0.196, 22.082], [1.103, 6.884, 23.618], [6.358, 1.313, 21.8], [1.16, 1.145, 17.953], [2.973, 4.263, 19.356], [8.108, 1.63, 23.616], [4.713, 6.691, 17.224], [2.621, 2.371, 18.753], [8.16, 10.18, 19.875], [0.652, 6.035, 16.157], [1.107, 9.324, 23.554], [0.864, 7.822, 16.839], [8.108, 0.199, 22.082], [1.312, 8.116, 18.908], [6.474, 5.676, 17.842], [6.451, 4.384, 19.46], [2.858, 2.778, 23.192], [5.25, 3.776, 14.796], [7.814, 2.879, 14.314], [1.091, 6.186, 12.073], [8.237, 1.378, 17.663], [10.252, 2.064, 14.898], [4.571, 7.327, 13.354], [7.164, 1.058, 13.063], [4.544, 8.113, 18.859], [9.393, 4.529, 15.651], [1.483, 1.226, 15.969], [2.349, 3.7, 14.938], [2.877, 10.373, 17.919], [4.974, 10.077, 15.747]]}, "structure_after_r2SCAN": {"cell_angstrom": [10.5, 10.5, 29.0], "elements": "O O Si O Si O O O O O Si Si O O O O O O O Si O O Si O O O O O Si O O O O Si O Si O Si O O Si O O O Si O O O Si O Si Si Si Si Si O O O O O O O O O Si Si Si Si O Si O Si Hf O O O Hf Hf O O O O O O Hf Hf O O O O O O O O O O O O O O O Hf Hf O O Hf Hf O O Hf Hf O O O Hf O O Hf Hf Hf O Hf O O O O O Hf O O Hf Hf O Hf O O O O Hf Hf O O Hf Hf Ag Ag Ag Sr Ag Sr O O Ag O O O Ag", "tags": "0001001101111000001110110011010100000101011001001011111111001111100000001122122121212221211112212222221121111222212211221121211222112111121211121111111111111", "positions_angstrom": [[3.497, 2.172, 6.477], [4.709, 10.22, 8.804], [0.591, 2.062, 8.839], [7.405, 2.553, 9.545], [2.102, 1.363, 6.487], [1.678, 7.81, 5.379], [0.926, 1.98, 10.411], [3.041, 3.351, 10.995], [9.574, 1.588, 8.495], [8.777, 0.732, 10.765], [6.058, 3.402, 9.386], [7.627, 7.65, 14.888], [5.549, 3.872, 10.831], [1.025, 2.388, 5.822], [9.637, 4.157, 6.57], [4.038, 8.484, 6.031], [7.383, 0.137, 8.446], [5.687, 0.768, 6.637], [4.545, 8.608, 10.802], [4.153, 4.448, 11.458], [0.114, 5.849, 10.293], [10.448, 8.305, 9.112], [4.46, 10.242, 10.383], [5.675, 0.49, 11.14], [1.365, 6.654, 7.76], [8.922, 6.267, 8.191], [8.402, 7.151, 10.63], [2.299, 7.793, 10.043], [2.509, 8.99, 6.137], [9.799, -0.002, 13.142], [2.26, 10.498, 5.612], [3.117, 0.552, 10.72], [4.19, 7.248, 8.408], [8.236, 1.189, 9.314], [9.948, 6.637, 5.844], [6.011, 10.142, 7.778], [7.526, 5.428, 6.15], [3.849, 7.355, 9.974], [5.747, 3.474, 6.552], [7.433, 7.074, 13.305], [4.978, 2.168, 7.092], [6.196, 7.968, 15.553], [9.414, 4.965, 17.328], [4.911, 2.234, 8.735], [9.001, 5.64, 6.699], [9.849, 7.913, 12.801], [5.216, 6.1, 6.512], [1.629, 1.094, 8.036], [8.584, 6.44, 17.451], [0.963, 3.523, 8.199], [8.372, 7.75, 12.108], [9.636, 6.855, 9.541], [5.722, 0.778, 12.75], [2.321, 1.9, 11.246], [9.968, 9.071, 13.988], [4.054, 5.961, 10.729], [4.196, 4.801, 12.984], [2.057, 1.644, 12.806], [6.573, 4.87, 8.605], [2.074, 9.091, 7.69], [5.132, 9.968, 13.485], [7.738, 9.233, 11.99], [10.082, 7.342, 17.664], [8.475, 6.623, 15.754], [8.452, 0.161, 12.212], [6.244, 4.941, 6.998], [4.938, 7.596, 7.04], [1.471, 7.997, 8.685], [6.199, 8.6, 7.312], [1.042, 6.544, 6.161], [1.518, 5.007, 5.877], [0.704, 3.779, 6.597], [3.321, 9.047, 19.06], [4.901, 2.062, 13.212], [6.784, 6.504, 21.356], [10.284, 3.98, 21.166], [6.752, 9.201, 19.0], [8.534, 5.388, 21.648], [8.53, 9.267, 23.102], [4.747, 1.555, 15.874], [6.784, 3.979, 21.164], [8.582, 5.435, 19.594], [3.284, 6.503, 21.357], [6.533, 0.054, 17.503], [5.033, 5.389, 21.648], [1.532, 0.141, 21.634], [8.537, 6.828, 23.168], [10.76, 2.46, 17.916], [10.283, 1.26, 21.348], [7.866, 7.794, 18.244], [1.494, 10.346, 19.505], [5.505, 2.97, 18.426], [8.337, 2.921, 18.981], [5.031, 9.268, 23.105], [5.034, 6.828, 23.171], [5.018, 5.252, 19.568], [6.781, 9.231, 21.152], [5.032, 4.014, 23.117], [10.284, 6.506, 21.346], [5.031, 1.572, 23.162], [10.284, 9.234, 21.15], [6.784, 7.978, 22.738], [4.783, 1.246, 17.864], [4.992, -0.032, 19.553], [3.284, 9.229, 21.151], [10.108, 4.034, 18.95], [10.3, 8.974, 18.96], [1.532, 4.851, 19.434], [5.078, 5.722, 15.139], [1.532, 5.388, 21.646], [10.284, 7.976, 22.733], [1.534, 4.015, 23.118], [1.533, 1.572, 23.164], [10.475, 10.121, 17.403], [3.284, 7.977, 22.739], [3.283, 1.255, 21.346], [3.659, 5.12, 17.248], [3.188, 1.813, 14.508], [10.284, 2.722, 22.746], [6.783, 2.721, 22.744], [0.694, 8.82, 14.931], [3.035, 5.452, 14.892], [8.532, 4.014, 23.12], [8.513, 9.023, 14.773], [3.282, 3.979, 21.163], [2.484, 6.755, 13.494], [3.343, 7.454, 16.114], [5.032, 0.139, 21.632], [1.529, 6.827, 23.168], [6.783, 1.256, 21.35], [1.527, 0.972, 17.602], [3.373, 4.152, 18.94], [8.533, 1.572, 23.166], [5.061, 6.534, 16.989], [3.012, 2.255, 18.366], [8.572, 10.165, 19.45], [1.204, 5.842, 15.793], [1.532, 9.267, 23.104], [1.348, 7.628, 16.444], [8.533, 0.142, 21.633], [1.762, 7.997, 18.489], [6.924, 5.646, 17.514], [6.88, 4.282, 19.069], [3.283, 2.721, 22.742], [5.821, 3.748, 14.514], [8.331, 3.28, 13.475], [1.2, 6.207, 11.998], [8.644, 1.262, 17.359], [10.668, 2.162, 14.244], [4.774, 7.54, 13.242], [7.348, 1.077, 13.005], [5.012, 8.036, 18.495], [9.958, 4.689, 15.076], [1.758, 1.033, 15.632], [2.593, 3.544, 14.904], [3.301, 10.271, 17.517], [5.653, 10.071, 15.568]]}, "run_times": ["melt and quench of 2 cells with the learned potential PET-MAD, 64 runs (157 atoms): 2,708 to 5,599 s each on 4 vCPUs (AMD EPYC, Intel Xeon).", "r²SCAN relaxation, 125 runs (157 atoms): 108 to 845 s each on 16 vCPUs (AMD EPYC, Intel Xeon).", "HSE06 single point, 4 runs (157 atoms): 424 to 968 s each on 16 vCPUs (AMD EPYC, Intel Xeon)."]}